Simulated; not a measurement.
{"material": "amorphous Sn₅₆In₂₀Si₁₅Ga₉ oxide", "nominal_atomic_percent": {"Ga": 3.15, "In": 7.01, "O": 64.97, "Si": 5.25, "Sn": 19.61}, "how_its_cells_were_made": "The learned potential PET-MAD-S 1.6 cooled 6 melts of about 99 atoms (starting temperature 3200 to 3600 K) at 70 to 79 K/ps, with its pressure corrected to DFT's, to 45% of their starting temperature, and then to 300 K in a few ps. VASP, in r²SCAN+rVV10 without spin, then relaxed each glass's atoms and volume at 0 K. Springs kept the hot anions from pairing. So fast a quench leaves more disorder than a real glass has, and the composition may really crystallise or unmix.", "cell": "Number 4 of 6. One cell's values scatter about the glass's.", "atoms_in_the_cell": {"Ga": 3, "In": 7, "O": 65, "Si": 5, "Sn": 20}, "structure": {"method": "A learned potential's quench, last relaxed in r²SCAN+rVV10 by our DFT code.", "cubic_cell_side_angstrom": 10.877, "positions_angstrom": {"Ga": [[6.27, 8.7, 9.33], [4.08, 0.94, 1.53], [4.06, 7.06, 2.93]], "In": [[10.68, 5.69, 2.43], [4.44, 3.94, 3.69], [6.37, 3.36, 0.88], [0.27, 0.48, 10.19], [1.84, 9.32, 3.17], [0.13, 7.18, 8.18], [7.46, 0.48, 0.27]], "O": [[9.97, 6.72, 6.44], [3.92, 5.38, 2.18], [0.66, 9.55, 4.91], [0.2, 1.96, 1.03], [5.91, 1.41, 1.28], [9.3, 6.01, 4.12], [4.82, 6.22, 7.44], [0.72, 7.2, 3.61], [9.72, 1.37, 6.22], [0.17, 1.94, 4.06], [8.81, 8.9, 3.61], [4.65, 3.95, 10.72], [1.35, 4.18, 2.19], [6.44, 3.71, 2.9], [9.38, 10.51, 0.36], [10.25, 5.39, 8.92], [0.07, 3.72, 6.27], [1.1, 6.16, 0.58], [3.56, 2.71, 2.0], [3.48, 8.37, 4.12], [7.32, 1.62, 6.84], [0.01, 9.12, 7.42], [5.69, 10.48, 9.82], [5.5, 3.76, 8.32], [1.37, 1.36, 6.35], [8.46, 3.94, 7.59], [9.32, 8.11, 9.03], [0.23, 8.97, 1.7], [2.02, 0.02, 8.47], [3.56, 1.25, 10.55], [9.2, 7.01, 1.02], [8.82, 9.27, 6.21], [6.91, 5.48, 6.17], [2.11, 3.72, 10.03], [4.66, 5.85, 4.69], [2.73, 3.22, 7.62], [1.71, 8.01, 9.32], [6.84, 7.01, 9.61], [5.64, 7.63, 2.24], [4.45, 1.26, 7.93], [2.97, 8.58, 6.79], [1.87, 10.09, 0.06], [10.75, 2.42, 9.0], [3.29, 0.0, 5.58], [2.86, 7.99, 1.76], [6.0, 10.48, 6.19], [5.91, 9.81, 3.71], [7.23, 4.72, 10.43], [8.08, 0.71, 3.65], [4.58, 10.01, 1.39], [7.49, 1.61, 9.37], [5.11, 2.88, 5.51], [5.94, 7.91, 5.78], [8.37, 2.31, 1.18], [2.47, 0.43, 2.61], [1.72, 5.82, 7.67], [3.75, 6.13, 9.95], [7.16, 9.46, 1.28], [9.68, 3.63, 2.76], [9.65, 0.03, 8.58], [4.4, 8.61, 9.03], [2.72, 2.97, 4.52], [7.5, 9.63, 8.3], [9.87, 4.44, 0.41], [8.11, 3.46, 5.12]], "Si": [[9.87, 3.05, 1.21], [5.76, 9.21, 2.16], [9.22, 9.41, 7.94], [5.56, 6.36, 5.94], [0.12, 2.13, 5.65]], "Sn": [[9.04, 1.96, 8.01], [1.49, 8.09, 0.41], [0.93, 4.05, 8.34], [6.31, 0.45, 8.05], [4.53, 9.29, 5.47], [9.13, 8.95, 1.59], [5.57, 5.44, 9.44], [3.18, 7.12, 8.23], [2.68, 4.84, 0.73], [3.37, 1.97, 6.13], [1.69, 2.28, 2.83], [3.83, 2.76, 9.25], [1.55, 10.15, 6.64], [7.59, 10.13, 4.87], [9.21, 4.97, 5.85], [3.48, 10.3, 9.71], [8.85, 5.9, 10.27], [6.65, 3.5, 6.63], [10.17, 7.91, 4.81], [8.05, 2.61, 3.37]]}}, "density": {"method": "The volume that VASP's r²SCAN+rVV10 gave after the learned potential's quench.", "known_error": "It was 4% from the measured density (root mean square) in 45 oxide glasses and dense films.", "g_per_cm3": 5.89}, "thermal_conductivity": {"method": "Calculated by the harmonic theory of Allen and Feldman, in r²SCAN+rVV10 without spin, by our plane-wave PAW DFT code. That relaxed the cell's atoms again at its volume, to 0.003 eV/Å, and found its force constants by perturbation theory, at 500 eV and Γ. They were interpolated to 4×4×4 wavevectors, with the long-ranged forces of the Born charges. A mode's diffusivity sums its couplings to the others by the heat flux, and we gave that sum's delta function a Gaussian's standard deviation of 1.1 meV, which is four spacings of the lower half of the modes. The modes have Bose–Einstein statistics, and the structure is frozen at every temperature. Anharmonicity, the long free paths of sound waves, any electrons' heat and a film's interfaces are left out.", "known_error": "It usually reads low, and it failed its check on films. For about 55 bulk oxide glasses at room temperature, it gave a median 0.8 of the measured value, and 0.65 to 1.1 for eight in ten. About a quarter of those were measured as diffusivities, which we multiplied by our own heat capacities. For 19 oxide and nitride films the median was 0.8 too, but that range was 0.5 to 1.6, and it predicted the changes between one laboratory's films no better than assuming none. In–Zn and In–Ga–Zn oxides read 0.45 to 0.75, and no oxide of Hf or Zr could be checked. Other temperatures are nearly unchecked, and the cold values can be much lower still, as Si₃N₄'s was at 100 K.", "at_300_k_w_per_m_k": 0.731, "along_x_y_and_z_at_300_k_w_per_m_k": [0.756, 0.757, 0.68], "by_temperature_w_per_m_k": {"100 K": 0.412, "150 K": 0.541, "200 K": 0.628, "250 K": 0.689, "300 K": 0.731, "400 K": 0.783, "500 K": 0.812, "600 K": 0.829}}, "dielectric_response": {"method": "Perturbation theory in r²SCAN+rVV10 by our DFT code, on a shifted 2×2×2 mesh, with the ions' part from the harmonic modes at Γ. One soft mode can dominate that part in a cell.", "known_error": "These weren't themselves checked against measurements. In 356 oxide cells both constants were a median 2% above those of a method in VASP, whose static constant erred by about 25% against measured oxides. That one was 1.6 to 1.8 times too high for five of nine films with much La or Zr, and only 0.4 to 0.6 of the four highest measured constants, those of Nb₂O₅, SrTa₂O₆, LaLuO₃ and a bismuth borate.", "electronic_dielectric_constant": 3.95, "static_dielectric_constant": 14.7, "mean_born_charges_e": {"Ga": 3.02, "In": 3.34, "O": -2.02, "Si": 3.47, "Sn": 4.06}}, "run_times": ["r²SCAN+rVV10 relaxation, perturbation theory with a field and Allen–Feldman sums in our DFT code (100 atoms): 543 s on 16 vCPUs (AMD EPYC)."]}